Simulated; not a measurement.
{"formula": "RbAgI3", "space_group": "Cmc2_1", "property": "Bader charges", "method": {"name": "r²SCAN+rVV10, with Bader's analysis of the density", "program": "our DFT code", "known_error": "In our tests on over 100 crystals, our DFT code's and VASP's mean charges of an element differed by 0.01 e in the median, and by about 0.3 e at most, in perchlorates, where our DFT code's match a calculation with all the electrons."}, "notes": ["Sites are numbered by element in the order of the structure's list, and are given only where an element's atoms differ by 0.05 e or more.", "A Bader charge is not an oxidation state: in a salt it's usually smaller, and in an alloy it also counts how the atoms share the space.", "Our own script averages the atoms' charges, and gives any maximum of the density on a bond between two like atoms of a non-metal or metalloid to those atoms.", "Electrons between the atoms, as in an electride, count as an atom's unless the density has a maximum there.", "The values leave out spin–orbit coupling."], "caution": "The crystal's structure or ground state is in some doubt; see the notes after the results.", "values": {"mean_charges_e": {"Rb": 0.85, "Ag": 0.33, "I": -0.39}, "charges_of_unlike_sites_e": {"I1": -0.51, "I2": -0.33}, "mean_basin_volumes_Å3": {"Rb": 29.9, "Ag": 25.2, "I": 49.2}}, "structure": {"cell": {"a": 6.623, "b": 19.064, "c": 7.071}, "sites": [["Rb", "4a", 0, 0.1515, 0], ["Ag", "4a", 0, 0.4347, 0.121], ["I", "4a", 0, 0.4266, 0.5205], ["I", "8b", 0.2426, 0.1755, 0.5003]], "relaxed_in": "r²SCAN+rVV10", "starting_structure": "a calculated one from the Alexandria database"}, "ground_state": {"method": "r²SCAN+rVV10", "program": "our DFT code", "energy_above_hull_meV_per_atom": 88, "magnetic_order": "none"}, "notes_on_the_results": {"notes": ["The basins leave out 9% of the cell, where the density is under 0.001 electrons per bohr³.", "The remaining notes are on the crystal's structure and ground state.", "Another structure of this formula, one built by analogy with a form of RbAuI₃, in space group C2/m, lies 60 meV per atom below the crystal.", "By the formula's charges, there are holes on its Ag or its anions, which r²SCAN+rVV10 may spread too far. So the real crystal may have moments or a gap, as most other salts with such holes do in our calculations."]}, "run_times": {"this_property": ["Our DFT code, r²SCAN+rVV10 single point with Bader charges (10 atoms, 200 k-points): 24 s on 16 vCPUs (Intel Xeon)."]}}